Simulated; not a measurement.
{"formula": "Au2HfAl", "space_group": "Fm-3m", "property": "relaxed structure and ground state", "method": {"name": "LAK", "program": "VASP 6.6.1", "in_general": "The crystal is relaxed with density functional theory in VASP, a plane-wave PAW code, using LAK, a meta-GGA functional, with spin. DFT starts from a learned potential's guess (PET-MAD or PET-OMat) where that lies near the starting structure, and from the starting structure too where the guess goes far. A few collinear magnetic orders are tried wherever a moment survives, and the relaxation keeps the starting symmetry unless such an order lowers it. All this is at 0 K, for perfectly ordered crystals, without zero-point energy, spin–orbit coupling, a Hubbard U or long-range dispersion forces. VASP gives the energies, forces and stresses, and our own optimiser moves the atoms and the cell, with the stress corrected for the finite cutoff."}, "structure": {"cell": {"a": 6.641}, "sites": [["Au", "8c", 0.25, 0.25, 0.25], ["Hf", "4a", 0, 0, 0], ["Al", "4b", 0.5, 0.5, 0.5]], "relaxed_in": "LAK", "starting_structure": "a calculated one from the Materials Project", "before_relaxation": {"space_group": "Fm-3m", "cell": {"a": 6.624}, "sites": [["Au", "8c", 0.25, 0.25, 0.25], ["Hf", "4a", 0, 0, 0], ["Al", "4b", 0.5, 0.5, 0.5]]}}, "values": {"volume_Å3_per_atom": 18.31, "density_g_per_cm3": 13.59, "formation_energy_eV_per_atom": -0.393, "band_gap_eV": 0.0, "magnetic_order": "none"}, "notes_on_the_results": {"notes": ["Relaxed Au₂HfAl: space group Fm-3m, 4 atoms in the primitive cell, 18.31 Å³ per atom, 13.59 g/cm³", "Neighbours: Au has 4 Al at 2.88 Å, 4 Hf at 2.88 Å and 6 Au at 3.32 Å. Hf has 8 Au at 2.88 Å and 6 Al at 3.32 Å. Al has 8 Au at 2.88 Å and 6 Hf at 3.32 Å.", "Formation energy: −0.393 eV per atom, from fcc Au (space group Fm-3m), hcp Hf (space group P6_3/mmc) and fcc Al (space group Fm-3m).", "Magnetism: no moments. No lower state came from starting with parallel spins.", "Band gap (LAK): none, so it is a metal. The density of states at the Fermi level, averaged over about 0.1 eV, is 0.29 per eV per atom."]}, "run_times": {"this_calculation": ["VASP, LAK single point, 3 runs (4 atoms, light settings): from 41 s (7×7×7 k-mesh) to 6.2 min (4×4×4 k-mesh, spin-polarised) on 4 vCPUs (AMD EPYC), summing to 10 min.", "The learned potential PET-OMat, finite-difference Hessian to precondition DFT's relaxation, 2 runs (4 atoms): 7 to 12 s each on 4 vCPUs (AMD EPYC).", "VASP, LAK relaxation (4 atoms, 7×7×7 k-mesh, 3 steps): 2.3 min on 4 vCPUs (AMD EPYC).", "VASP, LAK relaxation (4 atoms, 12×12×12 k-mesh, 3 steps): 3.1 min on 16 vCPUs (AMD EPYC).", "VASP, LAK single point with band energies (4 atoms, 9×9×9 k-mesh, bands at 68 k-points): 2.5 min on 4 vCPUs (AMD EPYC).", "Together these used 1.9 vCPU-hours."]}}